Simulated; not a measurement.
{"series": "Ions by the loss of X from CIX3, in the gas", "what_changes": "the ligand X", "about": "These values are gathered from the members' own records, and the series may have further members that aren't given here. A pair of members is compared in the methods that have both. The methods disagree on it if two put it in opposite orders, each by more than any stated margin, and it's otherwise too close to tell if one is within that margin. Signs are counted likewise. A percentage is null where the mean size is within the margin. Agreement between methods doesn't show that they're right.", "quantities": [{"quantity": "the threshold at 0 K of dissociative attachment, with the electron on what is lost, in eV", "methods_and_checks": ["A threshold is the least energy that an electron has to bring for the parts at rest, with no barrier or resonance calculated, and a negative one means that the step gives out energy. Single points in PySCF, in a triple-zeta basis with diffuse functions (quadruple zeta for CCSD(T)), on ωB97X-D3(BJ) structures, with a shared spin–orbit shift and, unless the value is vertical, zero-point energy. A member may never have been made. Each ion has the lowest form that any start reached. Other isomers weren't searched for, and may lie lower. Thresholds of attachment aren't checked against measurements."], "members": [{"member": "e⁻ + CH3I → CH2I + H⁻ (X = H)", "ωB97M-V": 3.53, "PBE0-D3(BJ)": 3.56, "r²SCAN-D4": 3.39, "B2GP-PLYP-D3(BJ)": 3.7, "CCSD(T)": 3.55}, {"member": "e⁻ + CF3I → CF2I + F⁻ (X = F)", "ωB97M-V": 1.84, "PBE0-D3(BJ)": 1.76, "r²SCAN-D4": 1.69, "B2GP-PLYP-D3(BJ)": 1.66, "CCSD(T)": 1.78}, {"member": "e⁻ + CCl3I → CCl2I + Cl⁻ (X = Cl)", "ωB97M-V": -0.69, "PBE0-D3(BJ)": -0.77, "r²SCAN-D4": -0.9, "B2GP-PLYP-D3(BJ)": -0.72, "CCSD(T)": -0.66}, {"member": "e⁻ + CBr3I → CBr2I + Br⁻ (X = Br)", "ωB97M-V": -1.03, "PBE0-D3(BJ)": -1.12, "r²SCAN-D4": -1.26, "B2GP-PLYP-D3(BJ)": -1.0, "CCSD(T)": -1.04}], "agreement": {"margin": 0.05, "all methods": {"on_each_member's_sign": {"agree": 4, "disagree": 0}, "on_each_pair's_order": {"agree": 6, "disagree": 0}}, "PBE0-D3(BJ) against ωB97M-V": {"on_each_member's_sign": {"agree": 4, "disagree": 0}, "on_each_pair's_order": {"agree": 6, "disagree": 0}, "mean_difference": -0.055, "mean_absolute_difference_as_percent_of_the_mean_size": 3.9, "mean_absolute_difference_in_changes_between_members_as_percent_of_their_mean_size": 2.2}, "r²SCAN-D4 against ωB97M-V": {"on_each_member's_sign": {"agree": 4, "disagree": 0}, "on_each_pair's_order": {"agree": 6, "disagree": 0}, "mean_difference": -0.182, "mean_absolute_difference_as_percent_of_the_mean_size": 10.3, "mean_absolute_difference_in_changes_between_members_as_percent_of_their_mean_size": 2.0}, "B2GP-PLYP-D3(BJ) against ωB97M-V": {"on_each_member's_sign": {"agree": 4, "disagree": 0}, "on_each_pair's_order": {"agree": 6, "disagree": 0}, "mean_difference": -0.0025, "mean_absolute_difference_as_percent_of_the_mean_size": 5.8, "mean_absolute_difference_in_changes_between_members_as_percent_of_their_mean_size": 6.8}, "CCSD(T) against ωB97M-V": {"on_each_member's_sign": {"agree": 4, "disagree": 0}, "on_each_pair's_order": {"agree": 6, "disagree": 0}, "mean_difference": -0.005, "mean_absolute_difference_as_percent_of_the_mean_size": 1.7, "mean_absolute_difference_in_changes_between_members_as_percent_of_their_mean_size": 1.9}}}, {"quantity": "the threshold at 0 K of dissociative ionisation, in eV", "methods_and_checks": ["A threshold is the least energy that an electron has to bring for the parts at rest, with no barrier or resonance calculated, and a negative one means that the step gives out energy. Single points in PySCF, in a triple-zeta basis with diffuse functions (quadruple zeta for CCSD(T)), on ωB97X-D3(BJ) structures, with a shared spin–orbit shift and, unless the value is vertical, zero-point energy. A member may never have been made. Each ion has the lowest form that any start reached. Other isomers weren't searched for, and may lie lower. The check that follows covers only the members that are marked as within it. On 16 measured thresholds of dissociative ionisation (of halomethanes, three hydrides and three carbonyls), ωB97M-V is off by a mean of 0.25 eV (2.1%), which passes the limit of 3% that was set beforehand, as do its trends."], "members": [{"member": "e⁻ + CH3I → CH2I⁺ + H + 2 e⁻ (X = H)", "note": "It's within the check.", "ωB97M-V": 12.65, "PBE0-D3(BJ)": 12.61, "r²SCAN-D4": 12.6, "B2GP-PLYP-D3(BJ)": 12.51, "CCSD(T)": 12.53}, {"member": "e⁻ + CF3I → CF2I⁺ + F + 2 e⁻ (X = F)", "note": "It's within the check.", "ωB97M-V": 13.19, "PBE0-D3(BJ)": 13.13, "r²SCAN-D4": 13.15, "B2GP-PLYP-D3(BJ)": 13.09, "CCSD(T)": 13.19}, {"member": "e⁻ + CCl3I → CCl2I⁺ + Cl + 2 e⁻ (X = Cl)", "note": "It's within the check.", "ωB97M-V": 10.68, "PBE0-D3(BJ)": 10.59, "r²SCAN-D4": 10.47, "B2GP-PLYP-D3(BJ)": 10.54, "CCSD(T)": 10.67}, {"member": "e⁻ + CBr3I → CBr2I⁺ + Br + 2 e⁻ (X = Br)", "note": "It's within the check.", "ωB97M-V": 9.88, "PBE0-D3(BJ)": 9.84, "r²SCAN-D4": 9.71, "B2GP-PLYP-D3(BJ)": 9.82, "CCSD(T)": 9.91}], "agreement": {"margin": 0.05, "all methods": {"on_each_member's_sign": {"agree": 4, "disagree": 0}, "on_each_pair's_order": {"agree": 6, "disagree": 0}}, "PBE0-D3(BJ) against ωB97M-V": {"on_each_member's_sign": {"agree": 4, "disagree": 0}, "on_each_pair's_order": {"agree": 6, "disagree": 0}, "mean_difference": -0.0575, "mean_absolute_difference_as_percent_of_the_mean_size": 0.5, "mean_absolute_difference_in_changes_between_members_as_percent_of_their_mean_size": 1.4}, "r²SCAN-D4 against ωB97M-V": {"on_each_member's_sign": {"agree": 4, "disagree": 0}, "on_each_pair's_order": {"agree": 6, "disagree": 0}, "mean_difference": -0.117, "mean_absolute_difference_as_percent_of_the_mean_size": 1.0, "mean_absolute_difference_in_changes_between_members_as_percent_of_their_mean_size": 5.3}, "B2GP-PLYP-D3(BJ) against ωB97M-V": {"on_each_member's_sign": {"agree": 4, "disagree": 0}, "on_each_pair's_order": {"agree": 6, "disagree": 0}, "mean_difference": -0.11, "mean_absolute_difference_as_percent_of_the_mean_size": 0.9, "mean_absolute_difference_in_changes_between_members_as_percent_of_their_mean_size": 2.4}, "CCSD(T) against ωB97M-V": {"on_each_member's_sign": {"agree": 4, "disagree": 0}, "on_each_pair's_order": {"agree": 6, "disagree": 0}, "mean_difference": -0.025, "mean_absolute_difference_as_percent_of_the_mean_size": 0.3, "mean_absolute_difference_in_changes_between_members_as_percent_of_their_mean_size": 3.9}}}, {"quantity": "the threshold at 0 K of dissociative attachment, with the electron on what remains, in eV", "methods_and_checks": ["A threshold is the least energy that an electron has to bring for the parts at rest, with no barrier or resonance calculated, and a negative one means that the step gives out energy. Single points in PySCF, in a triple-zeta basis with diffuse functions (quadruple zeta for CCSD(T)), on ωB97X-D3(BJ) structures, with a shared spin–orbit shift and, unless the value is vertical, zero-point energy. A member may never have been made. Each ion has the lowest form that any start reached. Other isomers weren't searched for, and may lie lower. Thresholds of attachment aren't checked against measurements."], "members": [{"member": "e⁻ + CH3I → CH2I⁻ + H (X = H)", "ωB97M-V": 3.17, "PBE0-D3(BJ)": 3.17, "r²SCAN-D4": 3.13, "B2GP-PLYP-D3(BJ)": 3.19, "CCSD(T)": 3.15}, {"member": "e⁻ + CF3I → CF2I⁻ + F (X = F)", "ωB97M-V": 2.62, "PBE0-D3(BJ)": 2.72, "r²SCAN-D4": 2.67, "B2GP-PLYP-D3(BJ)": 2.64, "CCSD(T)": 2.63}, {"member": "e⁻ + CCl3I → CCl2I⁻ + Cl (X = Cl)", "ωB97M-V": 0.75, "PBE0-D3(BJ)": 0.74, "r²SCAN-D4": 0.56, "B2GP-PLYP-D3(BJ)": 0.69, "CCSD(T)": 0.63}, {"member": "e⁻ + CBr3I → CBr2I⁻ + Br (X = Br)", "ωB97M-V": -0.12, "PBE0-D3(BJ)": -0.08, "r²SCAN-D4": -0.26, "B2GP-PLYP-D3(BJ)": -0.07, "CCSD(T)": -0.19}], "agreement": {"margin": 0.05, "all methods": {"on_each_member's_sign": {"agree": 4, "disagree": 0}, "on_each_pair's_order": {"agree": 6, "disagree": 0}}, "PBE0-D3(BJ) against ωB97M-V": {"on_each_member's_sign": {"agree": 4, "disagree": 0}, "on_each_pair's_order": {"agree": 6, "disagree": 0}, "mean_difference": 0.0325, "mean_absolute_difference_as_percent_of_the_mean_size": 2.3, "mean_absolute_difference_in_changes_between_members_as_percent_of_their_mean_size": 3.2}, "r²SCAN-D4 against ωB97M-V": {"on_each_member's_sign": {"agree": 4, "disagree": 0}, "on_each_pair's_order": {"agree": 6, "disagree": 0}, "mean_difference": -0.08, "mean_absolute_difference_as_percent_of_the_mean_size": 6.3, "mean_absolute_difference_in_changes_between_members_as_percent_of_their_mean_size": 7.0}, "B2GP-PLYP-D3(BJ) against ωB97M-V": {"on_each_member's_sign": {"agree": 4, "disagree": 0}, "on_each_pair's_order": {"agree": 6, "disagree": 0}, "mean_difference": 0.0075, "mean_absolute_difference_as_percent_of_the_mean_size": 2.3, "mean_absolute_difference_in_changes_between_members_as_percent_of_their_mean_size": 2.8}, "CCSD(T) against ωB97M-V": {"on_each_member's_sign": {"agree": 4, "disagree": 0}, "on_each_pair's_order": {"agree": 6, "disagree": 0}, "mean_difference": -0.05, "mean_absolute_difference_as_percent_of_the_mean_size": 3.3, "mean_absolute_difference_in_changes_between_members_as_percent_of_their_mean_size": 3.7}}}]}